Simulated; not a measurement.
{"formula": "SrSnF4", "space_group": "P4/mmm", "property": "phonon spectrum", "method": {"name": "harmonic phonons by finite displacements in r²SCAN", "program": "Our DFT code for the forces and phonopy 4.13 for the dynamical matrices, with our own scripts for the force constants, their interpolation and the sums", "known_error": "In our tests of r²SCAN, 11 of 136 crystals with a measured structure had an imaginary mode, and in 7 crystals whose lowest mode was at 20i to 73i cm⁻¹, VASP's lay within 9 cm⁻¹ of it. Those tests had phonopy's usual interpolation, and not this one, which hasn't been tested against measurement. It's least sure for the softest sound waves, which it can make too stiff or too soft, above all in layers, chains or molecules."}, "notes": ["The force constants are from frozen waves at 10 distinct wavevectors, on a superlattice that is at least 16 Å across.", "The LO–TO splitting is from Born charges and ε∞ found by perturbation theory in our DFT code with r²SCAN.", "The optical frequencies at Γ are without the shift of the longitudinal modes.", "The zone's boundary is listed only where a wave doubles the cell.", "A negative frequency is an imaginary one.", "The values leave out spin–orbit coupling.", "The remaining notes are on the crystal's structure and ground state.", "The gap of a halide in r²SCAN is typically 25 to 35% too narrow, by our tests."], "caution": "Some of these results are doubtful; see the notes after them.", "structure": {"cell": {"a": 4.107, "c": 5.799}, "sites": [["Sr", "1a", 0, 0, 0], ["Sn", "1d", 0.5, 0.5, 0.5], ["F", "4i", 0, 0.5, 0.2484]], "relaxed_in": "r²SCAN", "starting_structure": "a calculated one from the Alexandria database"}, "values": {"has_imaginary_modes": true, "most_imaginary_frequency_cm-1": -133, "most_imaginary_at": "M", "highest_frequency_cm-1": 363, "optical_frequencies_at_gamma_cm-1": [-105, -105, 128, 128, 129, 150, 152, 152, 194, 251, 251, 259, 264, 264, 340], "highest_longitudinal_frequency_at_gamma_cm-1": 363, "frequencies_at_zone_boundary_cm-1": {"M": [-133, 72, 97, 97, 117, 120, 127, 162, 162, 168, 194, 194, 196, 211, 211, 281, 338, 338], "A": [-120, 94, 101, 112, 112, 126, 148, 148, 149, 169, 169, 176, 189, 228, 228, 290, 325, 329], "R": [-118, -88, 63, 86, 88, 89, 94, 191, 192, 200, 213, 240, 245, 246, 247, 249, 303, 304], "Z": [-116, -116, 62, 62, 68, 68, 123, 139, 183, 183, 198, 222, 250, 250, 264, 264, 347, 359], "X": [-110, -103, 91, 100, 101, 108, 130, 164, 177, 178, 187, 217, 237, 243, 251, 262, 323, 329]}, "dispersion_cm-1": {"(ζ, 0, 0)": {"ζ = 0": [-105, 0, 0, 0, 99, 128, 129, 150, 152, 152, 194, 216, 251, 259, 264, 264, 340, 363], "ζ = 1/8*": [-103, 23, 27, 49, 110, 126, 129, 136, 156, 159, 189, 215, 251, 260, 261, 261, 337, 359], "ζ = 1/4*": [-99, 43, 53, 92, 95, 119, 133, 136, 164, 167, 178, 213, 251, 253, 254, 262, 331, 348], "ζ = 3/8*": [-101, -72, 76, 80, 110, 120, 127, 155, 171, 176, 180, 215, 242, 247, 251, 262, 325, 335], "ζ = 1/2": [-110, -103, 91, 100, 101, 108, 130, 164, 177, 178, 187, 217, 237, 243, 251, 262, 323, 329]}, "(ζ, ζ, 0)": {"ζ = 0": [-105, 0, 0, 0, 99, 128, 129, 150, 152, 152, 194, 216, 251, 259, 264, 264, 340, 363], "ζ = 1/8*": [-93, 32, 34, 70, 102, 124, 134, 137, 148, 167, 185, 222, 238, 253, 261, 264, 334, 359], "ζ = 1/4": [-59, -47, 66, 75, 98, 128, 136, 147, 156, 158, 191, 221, 225, 230, 249, 267, 327, 353], "ζ = 3/8*": [-119, 66, 92, 98, 98, 103, 132, 156, 178, 181, 182, 184, 207, 219, 230, 276, 333, 344], "ζ = 1/2": [-133, 72, 97, 97, 117, 120, 127, 162, 162, 168, 194, 194, 196, 211, 211, 281, 338, 338]}, "(0, 0, ζ)": {"ζ = 0": [-105, -105, 0, 0, 0, 128, 128, 129, 152, 152, 188, 251, 251, 259, 264, 264, 340, 363], "ζ = 1/8*": [-106, -106, 17, 17, 36, 120, 120, 137, 158, 158, 184, 250, 250, 257, 265, 265, 341, 362], "ζ = 1/4*": [-108, -108, 33, 33, 71, 102, 102, 157, 168, 168, 173, 248, 249, 249, 266, 266, 344, 360], "ζ = 3/8*": [-113, -113, 49, 49, 83, 83, 102, 156, 178, 178, 182, 234, 249, 249, 265, 265, 347, 358], "ζ = 1/2": [-116, -116, 62, 62, 68, 68, 123, 139, 183, 183, 198, 222, 250, 250, 264, 264, 347, 359]}}, "density_of_states": {"bin_width_cm-1": 20, "percent_of_modes": [0, 1, 2, 4, 9, 8, 5, 5, 11, 7, 4, 8, 10, 4, 1, 1, 8, 2, 0], "percent_imaginary": 8.9}, "mean_frequency_cm-1": null, "zero_point_energy_meV_per_atom": null, "vibrational_entropy_J_per_K_mol_atoms": null, "isochoric_heat_capacity_J_per_K_mol_atoms": null}, "ground_state": {"method": "r²SCAN", "program": "our DFT code", "energy_above_hull_meV_per_atom": 80, "magnetic_order": "none"}, "notes_on_the_results": {"notes": ["For the interpolation, each force constant, apart from the dipoles' part, which is summed by Ewald's method, is shared among its pair's periodic images, with weights that fall as the seventh power of their distance, and the shares are then adjusted to meet Born and Huang's conditions of rotational invariance and zero stress. That leaves the modes at the superlattice's own wavevectors as they were calculated.", "There are imaginary modes at 10 of the 10 wavevectors that were calculated. The lowest calculated mode is 133i cm⁻¹ at M. It has 56% of its kinetic energy on F and 44% on Sn. F moves furthest. So the crystal would distort at 0 K, unless zero-point motion prevents it. Heat can make such a structure stable, which harmonic phonons can't show.", "The sums over the modes don't count as values, since they need every mode to be real. With every imaginary mode, which is 8.9% of all, taken as a real one of the same size, the sums over the zone give a mean frequency of 178 cm⁻¹, a zero-point energy of 33.1 meV per atom, and at 298 K an entropy of 33.0 and a heat capacity of 23.2 J/(K·mol of atoms). The lowest gap in the spectrum runs from 290 to 303 cm⁻¹.", "The dispersion's lines are in the reciprocal axes of the conventional cell, and run from Γ up to the wave that doubles the primitive cell. A point with * is interpolated, which is least sure for the lowest branches, and can make a real mode imaginary, or an imaginary one real. At ζ = 0 the longitudinal modes have their shift for that direction.", "The remaining notes are on the crystal's structure and ground state.", "Another structure of this formula, one built by analogy with a form of BaSnF₄, in space group P4/nmm, lies 53 meV per atom below the crystal."]}, "run_times": {"this_property": ["Our DFT code, r²SCAN single point, 20 runs: from 4 s (6 atoms, 256 k-points) to 35 s (12 atoms, 128 k-points) on 4 vCPUs, summing to 5.5 min.", "Our DFT code, r²SCAN single point, 17 runs (24 atoms, 64 k-points): 17 to 29 s each on 16 vCPUs (Intel Xeon), summing to 6.3 min.", "Our DFT code, r²SCAN DFPT permittivity and Born charges with their ground state (6 atoms, 96 k-points, further k-points of its own for the field's response): 7 s on 4 vCPUs (AMD EPYC).", "phonopy, phonon spectrum and thermal properties from given force constants (6 atoms): 3 s on 4 vCPUs (AMD EPYC).", "phonopy, phonon spectrum and thermal properties from given force constants (6 atoms): 4 s on 1 vCPU (Intel Xeon).", "phonopy, phonon density of states from given force constants (6 atoms): 1 s on 1 vCPU (Intel Xeon).", "phonopy, phonon dispersion from given force constants (6 atoms): 1 s on 1 vCPU (Intel Xeon).", "Together these used 2.1 vCPU-hours."]}}